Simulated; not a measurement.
{"material": "amorphous Si₀.₈Be₀.₂O₁.₈ on Si", "family": "amorphous insulators on silicon, germanium and other cubic channels", "design": {"channel": "Si", "host": "Si", "guest": "Be", "share": 0.2, "nitrogen": 0}, "what": "one periodic stack of amorphous Si₀.₈Be₀.₂O₁.₈ and Si(001), with two interfaces", "formula": "Be9O97Si124", "method": "A stack is periodic, with two abrupt interfaces on Si(001), and has no native oxide, interlayer, hydrogen or fixed charge. The insulator has just enough extra anions to take the electrons of the faces' cut bonds. The insulator was melted and quenched between the faces by the learned potential PET-MAD, with every mass set to 25 u, under restraints that keep the channel whole, its back bonds free of anions, the anions apart and the film unpolarised. Then r²SCAN relaxed it for up to about eight steps at one k-point, with the channel's inner planes held, and lined up the two sides by the potentials at their atoms. The insulator's edges are medians over 6 cells of the glass alone, which PET-MAD quenched and r²SCAN relaxed. They are from PBE0 with 1/ε∞ of exact exchange, in one snapshot of PET-MAD's zero-point and 300 K vibrations. The channel's edges are HSE06's at r²SCAN's lattice, with the valence edge raised as spin–orbit coupling raises r²SCAN's. The code is our DFT code, but for the channel's lattice and spin–orbit shift and the glass's ε∞, which are VASP's.", "check_against_measurements": {"summary": "This method failed its check, against internal photoemission from one group on 12 channels and photoemission from seven groups on silicon. Between channels, a change in the insulator's conduction edge over the channel's valence edge was 0.68 eV off (root mean square), where 0.5 was allowed and predicting no change gives 0.70. A change of insulator was 0.69 eV off for electrons, against 0.64, and 0.87 for holes, against 0.92. Without silica, both were about twice as far off as predicting no change. Against internal photoemission, the conduction edges of insulators other than silica lay 0.5 eV too low on silicon, on average, and 0.5 eV too high on germanium. Barriers for holes were 0.7 eV too high on average, and Al₂O₃'s and HfO₂'s on silicon 0.9 to 2.3 eV too high. Nine of the alloy channels weren't compared, SiGe among them. The channel's gap, which the barrier for electrons subtracts, is unchecked, as are the density, the permittivity and the bonds.", "properties": {}}, "caveats": ["The potential feels no long-range field, and it sets where the ions near the interface end up, and so the interface's dipole. Melting eight pairs again in r²SCAN moved their mean barriers by up to 0.7 eV, and the standard errors leave that out.", "A stack has a gap if r²SCAN gives it over 0.3 eV at its one k-point. The others are averaged in, and the mean is unsound if they are the majority.", "By our own rule, a cell is partly crystallised if its cations' strongest Bragg peak is over half a perfect crystal's. Glassy ones have 0.15 to 0.4 of it, and some lie between.", "The hybrid's gaps of these glasses can miss those of real films by about 2 eV either way. Silica's is 9.9 eV against a measured 8.9 (Afanas'ev and Stesmans, 2000)."], "against_photoemission": "This very pair wasn't compared. In the check's SiO₂ on Si, the insulator's conduction edge over the channel's valence edge is 0.11 eV below the median of 3 series of measurements (whose values span 0.2 eV), and the barrier for holes is 1.13 eV above the median of 5 series of measurements (whose values span 0.5 eV). This design may miss by another amount.", "this_stack": {"electron_barrier_ev": 2.981, "hole_barrier_ev": 5.193, "r2scan_gap_at_one_k_point_ev": 0.914}, "mean_of_all_stacks": {"electron_barrier_ev": 3.11, "hole_barrier_ev": 5.065, "percent_with_a_gap": 80.0}, "partly_crystallised": false, "strongest_bragg_peak_of_the_cations": 0.214, "mean_atom_of_the_channel_faces": {"bonds_to_insulator_anions": 2.0, "bonds_to_insulator_cations": 0.0, "bonds_along_the_face": 0.0, "share_with_under_four_bonds": 0.062}, "largest_force_left_ev_angstrom": 0.162, "quench_ps": 13.8, "structure_from_learned_potential": {"lattice_angstrom": [[10.88, 0.0, 0.0], [0.0, 10.88, 0.0], [0.0, 0.0, 31.616]], "sites_fractional": [["Si", 0.0174, 0.9925, 0.431], ["Si", 0.239, 0.299, 0.4178], ["Si", 0.9993, 0.5897, 0.4488], ["Si", 0.2397, 0.7173, 0.4324], ["Si", 0.5317, 0.0525, 0.4435], ["Si", 0.7509, 0.2386, 0.4207], ["Si", 0.5318, 0.4965, 0.4256], ["Si", 0.7088, 0.7257, 0.4277], ["Si", 0.0888, 0.4001, 0.3844], ["Si", 0.3747, 0.1385, 0.3947], ["Si", 0.137, 0.8655, 0.3889], ["Si", 0.3816, 0.6151, 0.3888], ["Si", 0.6358, 0.3707, 0.3797], ["Si", 0.8949, 0.12, 0.3857], ["Si", 0.6111, 0.8877, 0.3929], ["Si", 0.8737, 0.6311, 0.3894], ["Si", 0.0034, 0.2512, 0.3417], ["Si", 0.2562, 0.0039, 0.3479], ["Si", 0.002, 0.7522, 0.345], ["Si", 0.2495, 0.4971, 0.3451], ["Si", 0.4968, 0.2475, 0.3437], ["Si", 0.751, 0.9984, 0.3466], ["Si", 0.4978, 0.7534, 0.3463], ["Si", 0.7584, 0.5052, 0.3427], ["Si", 0.125, 0.125, 0.3011], ["Si", 0.375, 0.375, 0.3011], ["Si", 0.125, 0.625, 0.3011], ["Si", 0.375, 0.875, 0.3011], ["Si", 0.625, 0.125, 0.3011], ["Si", 0.875, 0.375, 0.3011], ["Si", 0.625, 0.625, 0.3011], ["Si", 0.875, 0.875, 0.3011], ["Si", 0.0, 0.0, 0.2581], ["Si", 0.25, 0.25, 0.2581], ["Si", 0.0, 0.5, 0.2581], ["Si", 0.25, 0.75, 0.2581], ["Si", 0.5, 0.0, 0.2581], ["Si", 0.75, 0.25, 0.2581], ["Si", 0.5, 0.5, 0.2581], ["Si", 0.75, 0.75, 0.2581], ["Si", 0.125, 0.375, 0.2151], ["Si", 0.375, 0.125, 0.2151], ["Si", 0.125, 0.875, 0.2151], ["Si", 0.375, 0.625, 0.2151], ["Si", 0.625, 0.375, 0.2151], ["Si", 0.875, 0.125, 0.2151], ["Si", 0.625, 0.875, 0.2151], ["Si", 0.875, 0.625, 0.2151], ["Si", 0.0, 0.25, 0.1721], ["Si", 0.25, 0.0, 0.1721], ["Si", 0.0, 0.75, 0.1721], ["Si", 0.25, 0.5, 0.1721], ["Si", 0.5, 0.25, 0.1721], ["Si", 0.75, 0.0, 0.1721], ["Si", 0.5, 0.75, 0.1721], ["Si", 0.75, 0.5, 0.1721], ["Si", 0.125, 0.125, 0.129], ["Si", 0.375, 0.375, 0.129], ["Si", 0.125, 0.625, 0.129], ["Si", 0.375, 0.875, 0.129], ["Si", 0.625, 0.125, 0.129], ["Si", 0.875, 0.375, 0.129], ["Si", 0.625, 0.625, 0.129], ["Si", 0.875, 0.875, 0.129], ["Si", 0.0016, 0.9994, 0.0871], ["Si", 0.255, 0.2464, 0.0872], ["Si", 0.0027, 0.4971, 0.0852], ["Si", 0.2536, 0.7477, 0.0842], ["Si", 0.4994, 0.9987, 0.0856], ["Si", 0.7516, 0.2516, 0.0845], ["Si", 0.503, 0.4996, 0.0849], ["Si", 0.7506, 0.7487, 0.0871], ["Si", 0.1366, 0.3725, 0.0442], ["Si", 0.376, 0.1226, 0.0422], ["Si", 0.1266, 0.8771, 0.0437], ["Si", 0.3833, 0.6263, 0.0398], ["Si", 0.6306, 0.3783, 0.0399], ["Si", 0.8811, 0.1253, 0.0434], ["Si", 0.6276, 0.8751, 0.0442], ["Si", 0.875, 0.6242, 0.0442], ["Si", 0.0314, 0.2287, 0.0033], ["Si", 0.23, 0.0181, 0.9994], ["Si", 0.9774, 0.7725, 0.0043], ["Si", 0.2825, 0.4717, 0.0002], ["Si", 0.4858, 0.2643, 0.0006], ["Si", 0.77, 0.9821, 0.003], ["Si", 0.5305, 0.7369, 0.9979], ["Si", 0.735, 0.5295, 0.9973], ["Si", 0.5752, 0.4812, 0.657], ["Si", 0.0094, 0.2665, 0.8673], ["O", 0.8002, 0.4817, 0.9536], ["O", 0.43, 0.0996, 0.6583], ["Si", 0.3868, 0.4962, 0.8314], ["Si", 0.425, 0.6931, 0.6845], ["O", 0.2545, 0.2557, 0.6929], ["O", 0.1412, 0.3141, 0.8497], ["O", 0.0996, 0.411, 0.7397], ["Si", 0.8996, 0.1237, 0.7151], ["O", 0.0861, 0.7715, 0.8304], ["O", 0.5042, 0.4156, 0.4687], ["O", 0.7522, 0.3904, 0.5952], ["O", 0.6782, 0.5875, 0.6482], ["O", 0.7439, 0.088, 0.8121], ["O", 0.5147, 0.0553, 0.4957], ["Si", 0.2508, 0.5858, 0.9103], ["Si", 0.591, 0.0963, 0.5388], ["O", 0.7725, 0.1998, 0.7149], ["O", 0.9744, 0.0724, 0.5373], ["O", 0.7304, 0.045, 0.5337], ["O", 0.6371, 0.386, 0.6899], ["O", 0.5351, 0.9791, 0.8218], ["Si", 0.8649, 0.3582, 0.9349], ["Si", 0.2485, 0.2528, 0.8205], ["O", 0.2731, 0.7557, 0.4818], ["Si", 0.7191, 0.3342, 0.7287], ["Si", 0.024, 0.6517, 0.8587], ["O", 0.3546, 0.5209, 0.8809], ["O", 0.2972, 0.2361, 0.6098], ["O", 0.5357, 0.2004, 0.9573], ["O", 0.9496, 0.6091, 0.7391], ["O", 0.7579, 0.2569, 0.932], ["Si", 0.03, 0.7004, 0.7835], ["Si", 0.1048, 0.5233, 0.574], ["O", 0.6322, 0.6334, 0.983], ["O", 0.1551, 0.9724, 0.8757], ["O", 0.1954, 0.1599, 0.5376], ["O", 0.7233, 0.6926, 0.7225], ["O", 0.3379, 0.8406, 0.8028], ["O", 0.1285, 0.1233, 0.9849], ["Si", 0.453, 0.8636, 0.8353], ["Si", 0.2935, 0.1615, 0.6543], ["Si", 0.9715, 0.4674, 0.7206], ["Si", 0.8912, 0.087, 0.8087], ["O", 0.1927, 0.2146, 0.7729], ["O", 0.1628, 0.3886, 0.5651], ["O", 0.9367, 0.0706, 0.7602], ["O", 0.1445, 0.5999, 0.437], ["Be", 0.8665, 0.899, 0.8728], ["O", 0.9028, 0.9313, 0.457], ["O", 0.9294, 0.3791, 0.8891], ["Be", 0.989, 0.3138, 0.6584], ["Si", 0.6568, 0.1497, 0.9327], ["O", 0.8866, 0.0122, 0.6821], ["O", 0.322, 0.7409, 0.6522], ["O", 0.3881, 0.9154, 0.8816], ["Si", 0.879, 0.8148, 0.4881], ["O", 0.0192, 0.217, 0.7017], ["O", 0.2829, 0.729, 0.9184], ["O", 0.6015, 0.2454, 0.5479], ["O", 0.7103, 0.0341, 0.9594], ["Si", 0.9243, 0.3404, 0.4893], ["O", 0.9606, 0.5022, 0.581], ["O", 0.3742, 0.3188, 0.5353], ["O", 0.7304, 0.9072, 0.8674], ["O", 0.4807, 0.8092, 0.9552], ["O", 0.0362, 0.2459, 0.4801], ["Si", 0.8115, 0.6625, 0.7609], ["Si", 0.2334, 0.7256, 0.6117], ["O", 0.8519, 0.9912, 0.6036], ["O", 0.7901, 0.8036, 0.653], ["O", 0.5371, 0.51, 0.8255], ["O", 0.0024, 0.5789, 0.8143], ["Si", 0.6869, 0.7159, 0.6734], ["O", 0.9602, 0.2712, 0.6153], ["O", 0.98, 0.7134, 0.4772], ["Be", 0.6041, 0.6391, 0.825], ["O", 0.1564, 0.7243, 0.7572], ["O", 0.8943, 0.7732, 0.7808], ["O", 0.6334, 0.2045, 0.6275], ["O", 0.1351, 0.61, 0.5334], ["O", 0.9135, 0.7136, 0.8837], ["O", 0.0171, 0.1598, 0.9013], ["O", 0.7443, 0.766, 0.476], ["Si", 0.1486, 0.2727, 0.7289], ["O", 0.2869, 0.9538, 0.9562], ["O", 0.6504, 0.9894, 0.6537], ["O", 0.3835, 0.3668, 0.9871], ["Si", 0.6587, 0.0199, 0.8474], ["Si", 0.627, 0.3139, 0.5932], ["Be", 0.6406, 0.461, 0.7958], ["Si", 0.8947, 0.3679, 0.5843], ["O", 0.6427, 0.3466, 0.7713], ["O", 0.6183, 0.6114, 0.4386], ["O", 0.6488, 0.1424, 0.4384], ["O", 0.3584, 0.5511, 0.5126], ["O", 0.8808, 0.8543, 0.5369], ["O", 0.5318, 0.7429, 0.8411], ["O", 0.1217, 0.5799, 0.8863], ["O", 0.3094, 0.1351, 0.8415], ["Si", 0.2702, 0.667, 0.5234], ["Si", 0.8581, 0.9935, 0.5531], ["O", 0.549, 0.7714, 0.6752], ["O", 0.8668, 0.8715, 0.9935], ["O", 0.4553, 0.5479, 0.6775], ["O", 0.9717, 0.4772, 0.4804], ["O", 0.9482, 0.9697, 0.834], ["Si", 0.5543, 0.0801, 0.6307], ["Si", 0.3597, 0.8502, 0.929], ["O", 0.8442, 0.412, 0.7387], ["O", 0.3491, 0.3625, 0.8147], ["O", 0.2764, 0.3643, 0.462], ["O", 0.7209, 0.5934, 0.7955], ["Be", 0.9619, 0.7862, 0.9233], ["Be", 0.1446, 0.9492, 0.6343], ["Si", 0.2561, 0.2747, 0.5631], ["O", 0.9502, 0.9218, 0.9125], ["O", 0.9391, 0.2188, 0.8247], ["Be", 0.2801, 0.025, 0.8666], ["O", 0.17, 0.5903, 0.6139], ["O", 0.3183, 0.5993, 0.8028], ["O", 0.9782, 0.4466, 0.6711], ["O", 0.8068, 0.3161, 0.4599], ["Be", 0.075, 0.9087, 0.8436], ["O", 0.0251, 0.7233, 0.9598], ["O", 0.2329, 0.5186, 0.9549], ["Si", 0.0805, 0.1271, 0.5075], ["Si", 0.3791, 0.413, 0.4961], ["O", 0.132, 0.8328, 0.6138], ["O", 0.3846, 0.7156, 0.7329], ["Si", 0.299, 0.7207, 0.7743], ["O", 0.1902, 0.0574, 0.6539], ["Be", 0.0428, 0.0248, 0.9022], ["O", 0.1156, 0.0359, 0.4684], ["O", 0.6182, 0.1144, 0.8853], ["O", 0.9689, 0.3166, 0.9683], ["Si", 0.7929, 0.9514, 0.648], ["O", 0.8877, 0.3135, 0.5369], ["O", 0.5262, 0.0383, 0.5814], ["O", 0.311, 0.7354, 0.5669], ["O", 0.5307, 0.4137, 0.6133]]}, "structure_after_r2scan": {"lattice_angstrom": [[10.88, 0.0, 0.0], [0.0, 10.88, 0.0], [0.0, 0.0, 31.616]], "sites_fractional": [["Si", 0.0106, 0.9986, 0.4301], ["Si", 0.2316, 0.3048, 0.415], ["Si", 0.9895, 0.6013, 0.4486], ["Si", 0.2327, 0.7216, 0.4309], ["Si", 0.5236, 0.061, 0.4405], ["Si", 0.7453, 0.2434, 0.42], ["Si", 0.5271, 0.5016, 0.4248], ["Si", 0.6992, 0.7327, 0.4271], ["Si", 0.0783, 0.4042, 0.3826], ["Si", 0.3682, 0.1436, 0.3931], ["Si", 0.131, 0.8698, 0.3886], ["Si", 0.3755, 0.6167, 0.3884], ["Si", 0.631, 0.3749, 0.3791], ["Si", 0.8898, 0.1249, 0.3851], ["Si", 0.6015, 0.8924, 0.3924], ["Si", 0.8651, 0.6393, 0.3897], ["Si", 0.0022, 0.2499, 0.3406], ["Si", 0.2538, 0.0036, 0.3469], ["Si", 0.9993, 0.7516, 0.3448], ["Si", 0.2469, 0.4953, 0.3445], ["Si", 0.4965, 0.2485, 0.3428], ["Si", 0.7483, 0.9977, 0.3465], ["Si", 0.4958, 0.7523, 0.3457], ["Si", 0.7587, 0.5066, 0.3429], ["Si", 0.125, 0.125, 0.3011], ["Si", 0.375, 0.375, 0.3011], ["Si", 0.125, 0.625, 0.3011], ["Si", 0.375, 0.875, 0.3011], ["Si", 0.625, 0.125, 0.3011], ["Si", 0.875, 0.375, 0.3011], ["Si", 0.625, 0.625, 0.3011], ["Si", 0.875, 0.875, 0.3011], ["Si", 0.0, 0.0, 0.2581], ["Si", 0.25, 0.25, 0.2581], ["Si", 0.0, 0.5, 0.2581], ["Si", 0.25, 0.75, 0.2581], ["Si", 0.5, 0.0, 0.2581], ["Si", 0.75, 0.25, 0.2581], ["Si", 0.5, 0.5, 0.2581], ["Si", 0.75, 0.75, 0.2581], ["Si", 0.125, 0.375, 0.2151], ["Si", 0.375, 0.125, 0.2151], ["Si", 0.125, 0.875, 0.2151], ["Si", 0.375, 0.625, 0.2151], ["Si", 0.625, 0.375, 0.2151], ["Si", 0.875, 0.125, 0.2151], ["Si", 0.625, 0.875, 0.2151], ["Si", 0.875, 0.625, 0.2151], ["Si", 0.0, 0.25, 0.1721], ["Si", 0.25, 0.0, 0.1721], ["Si", 0.0, 0.75, 0.1721], ["Si", 0.25, 0.5, 0.1721], ["Si", 0.5, 0.25, 0.1721], ["Si", 0.75, 0.0, 0.1721], ["Si", 0.5, 0.75, 0.1721], ["Si", 0.75, 0.5, 0.1721], ["Si", 0.125, 0.125, 0.129], ["Si", 0.375, 0.375, 0.129], ["Si", 0.125, 0.625, 0.129], ["Si", 0.375, 0.875, 0.129], ["Si", 0.625, 0.125, 0.129], ["Si", 0.875, 0.375, 0.129], ["Si", 0.625, 0.625, 0.129], ["Si", 0.875, 0.875, 0.129], ["Si", 0.0003, 0.9997, 0.0874], ["Si", 0.2529, 0.2474, 0.0872], ["Si", 0.0013, 0.498, 0.085], ["Si", 0.2521, 0.7485, 0.0847], ["Si", 0.4991, 0.9985, 0.0855], ["Si", 0.7514, 0.2511, 0.085], ["Si", 0.5021, 0.4998, 0.0853], ["Si", 0.749, 0.75, 0.0869], ["Si", 0.1323, 0.3714, 0.0437], ["Si", 0.3724, 0.1211, 0.0426], ["Si", 0.1237, 0.8764, 0.044], ["Si", 0.3791, 0.6252, 0.0405], ["Si", 0.6292, 0.3773, 0.0408], ["Si", 0.8776, 0.1227, 0.0435], ["Si", 0.6247, 0.8743, 0.043], ["Si", 0.8726, 0.6252, 0.0438], ["Si", 0.0275, 0.225, 0.0037], ["Si", 0.2256, 0.017, 1.0], ["Si", 0.975, 0.774, 0.004], ["Si", 0.2803, 0.4698, 0.0011], ["Si", 0.4824, 0.264, 0.0027], ["Si", 0.7682, 0.9807, 0.0019], ["Si", 0.5254, 0.7331, 0.9984], ["Si", 0.7307, 0.5288, 0.9983], ["Si", 0.561, 0.494, 0.6532], ["Si", 0.9965, 0.2601, 0.8677], ["O", 0.796, 0.4797, 0.9549], ["O", 0.414, 0.1094, 0.6551], ["Si", 0.3756, 0.4907, 0.8307], ["Si", 0.4109, 0.7023, 0.684], ["O", 0.239, 0.2593, 0.692], ["O", 0.1323, 0.2977, 0.851], ["O", 0.0854, 0.4088, 0.7419], ["Si", 0.883, 0.1301, 0.7129], ["O", 0.0588, 0.7623, 0.8378], ["O", 0.4979, 0.4198, 0.4677], ["O", 0.7383, 0.404, 0.5926], ["O", 0.6602, 0.603, 0.6442], ["O", 0.7276, 0.0915, 0.8127], ["O", 0.5011, 0.0641, 0.493], ["Si", 0.2448, 0.5804, 0.9104], ["Si", 0.5775, 0.1079, 0.5353], ["O", 0.7571, 0.2072, 0.7102], ["O", 0.9623, 0.0828, 0.5355], ["O", 0.7172, 0.0567, 0.5311], ["O", 0.6274, 0.3994, 0.6853], ["O", 0.524, 0.9747, 0.8221], ["Si", 0.8577, 0.3565, 0.9355], ["Si", 0.238, 0.244, 0.8195], ["O", 0.2667, 0.7659, 0.4798], ["Si", 0.7045, 0.3414, 0.724], ["Si", 0.006, 0.6298, 0.863], ["O", 0.3489, 0.5175, 0.8803], ["O", 0.2831, 0.2538, 0.6087], ["O", 0.5305, 0.1978, 0.9595], ["O", 0.9397, 0.6087, 0.7409], ["O", 0.748, 0.2591, 0.9299], ["Si", 0.0133, 0.6997, 0.7895], ["Si", 0.0945, 0.5355, 0.5724], ["O", 0.6271, 0.6304, 0.983], ["O", 0.1476, 0.9744, 0.8766], ["O", 0.1829, 0.1696, 0.5372], ["O", 0.7205, 0.6926, 0.7196], ["O", 0.33, 0.8336, 0.8045], ["O", 0.1229, 0.1196, 0.9833], ["Si", 0.4454, 0.8572, 0.8364], ["Si", 0.278, 0.1721, 0.6514], ["Si", 0.9623, 0.4703, 0.7209], ["Si", 0.875, 0.0907, 0.8077], ["O", 0.1789, 0.2101, 0.772], ["O", 0.1478, 0.3996, 0.5624], ["O", 0.9141, 0.0773, 0.7586], ["O", 0.136, 0.607, 0.4379], ["Be", 0.8512, 0.9186, 0.8708], ["O", 0.8945, 0.942, 0.4567], ["O", 0.9249, 0.377, 0.8899], ["Be", 0.9791, 0.3223, 0.6577], ["Si", 0.6486, 0.151, 0.9331], ["O", 0.8706, 0.0187, 0.6801], ["O", 0.316, 0.7532, 0.6494], ["O", 0.3807, 0.9104, 0.8822], ["Si", 0.8681, 0.8248, 0.4872], ["O", 0.0047, 0.2211, 0.7009], ["O", 0.2737, 0.725, 0.9168], ["O", 0.5896, 0.2571, 0.5445], ["O", 0.7103, 0.036, 0.9581], ["Si", 0.9148, 0.3511, 0.4882], ["O", 0.9505, 0.5153, 0.5813], ["O", 0.3617, 0.3291, 0.5338], ["O", 0.7168, 0.9149, 0.87], ["O", 0.472, 0.8017, 0.9553], ["O", 0.0266, 0.2567, 0.4791], ["Si", 0.8008, 0.6604, 0.7597], ["Si", 0.2298, 0.7345, 0.6083], ["O", 0.8363, 0.0045, 0.6013], ["O", 0.7725, 0.8156, 0.6508], ["O", 0.5255, 0.5041, 0.8241], ["O", 0.9865, 0.5698, 0.8161], ["Si", 0.6737, 0.7255, 0.6722], ["O", 0.9414, 0.2837, 0.6152], ["O", 0.9713, 0.7251, 0.4772], ["Be", 0.5939, 0.6322, 0.8245], ["O", 0.1388, 0.7275, 0.7634], ["O", 0.8773, 0.7692, 0.7834], ["O", 0.6156, 0.2185, 0.6243], ["O", 0.1263, 0.6231, 0.5322], ["O", 0.8953, 0.6745, 0.8909], ["O", 0.9932, 0.1509, 0.9014], ["O", 0.7337, 0.7761, 0.4754], ["Si", 0.1347, 0.2726, 0.7286], ["O", 0.2797, 0.9491, 0.9567], ["O", 0.6342, 0.0027, 0.6507], ["O", 0.3824, 0.3667, 0.9877], ["Si", 0.6427, 0.0244, 0.8482], ["Si", 0.6131, 0.327, 0.5896], ["Be", 0.625, 0.4591, 0.7924], ["Si", 0.882, 0.3818, 0.5831], ["O", 0.6253, 0.3487, 0.7661], ["O", 0.6144, 0.6144, 0.4392], ["O", 0.6455, 0.1458, 0.4385], ["O", 0.3472, 0.5579, 0.5087], ["O", 0.8673, 0.8653, 0.536], ["O", 0.5265, 0.738, 0.8417], ["O", 0.1173, 0.5642, 0.8862], ["O", 0.3036, 0.1259, 0.8383], ["Si", 0.2629, 0.6751, 0.5207], ["Si", 0.8444, 0.0055, 0.5507], ["O", 0.537, 0.7811, 0.6792], ["O", 0.8675, 0.8742, 0.9889], ["O", 0.4426, 0.5579, 0.6758], ["O", 0.9595, 0.4887, 0.4801], ["O", 0.9321, 0.9739, 0.8327], ["Si", 0.5385, 0.0929, 0.6272], ["Si", 0.3508, 0.8446, 0.9296], ["O", 0.8301, 0.4164, 0.7354], ["O", 0.335, 0.3573, 0.8142], ["O", 0.2692, 0.3681, 0.4595], ["O", 0.7052, 0.5897, 0.7925], ["Be", 0.9463, 0.7676, 0.9234], ["Be", 0.1341, 0.961, 0.6271], ["Si", 0.243, 0.287, 0.5611], ["O", 0.9556, 0.9002, 0.9035], ["O", 0.9241, 0.2212, 0.8245], ["Be", 0.2722, 0.019, 0.865], ["O", 0.1648, 0.6, 0.6119], ["O", 0.3092, 0.5931, 0.8011], ["O", 0.979, 0.4544, 0.6716], ["O", 0.7972, 0.3229, 0.4595], ["Be", 0.0457, 0.8964, 0.8559], ["O", 0.0251, 0.7238, 0.9598], ["O", 0.2313, 0.5154, 0.9554], ["Si", 0.0698, 0.1374, 0.506], ["Si", 0.37, 0.4192, 0.4933], ["O", 0.1288, 0.8422, 0.6081], ["O", 0.3584, 0.7192, 0.7312], ["Si", 0.2844, 0.7184, 0.7753], ["O", 0.1733, 0.0697, 0.6483], ["Be", 0.0405, 0.023, 0.9044], ["O", 0.1078, 0.0455, 0.4675], ["O", 0.6016, 0.1177, 0.886], ["O", 0.9604, 0.3094, 0.9685], ["Si", 0.7763, 0.963, 0.6452], ["O", 0.8796, 0.326, 0.5362], ["O", 0.5116, 0.0512, 0.578], ["O", 0.3101, 0.7397, 0.5643], ["O", 0.5165, 0.4273, 0.6096]]}, "definitions": "The barrier for holes is the channel's valence edge less the insulator's, and that for electrons is the insulator's conduction edge less the channel's. By our own rule, the glass's valence edge passes over one filled level for every 20 anions, which in oxides usually puts it 0.2 to 0.7 eV under the highest, and with nitrogen can put it further. Its conduction edge passes over up to as many empty levels that are spread over fewer than ten atoms.", "run_times": ["r²SCAN and HSE06 on the channel's crystal in our DFT code (8 atoms): 26 s on 16 vCPUs (Intel Xeon).", "melt, quench and vibrations of the glass with PET-MAD, 6 runs (126 atoms): 2,245 to 2,468 s each on 4 vCPUs (AMD EPYC).", "r²SCAN relaxation of the glass in our DFT code, 6 runs (126 atoms): 110 to 371 s each on 16 vCPUs (AMD EPYC).", "levels of the glass in our DFT code, once with HSE06 and twice with dielectric-dependent PBE0, 6 runs (126 atoms): 200 to 376 s each on 16 vCPUs (AMD EPYC, Intel Xeon).", "melt and quench of the insulator on the channel with PET-MAD, 10 runs (230 atoms): 702 to 1,488 s each on 16 vCPUs (AMD EPYC, Intel Xeon).", "r²SCAN relaxation of the stack in our DFT code, 10 runs (230 atoms): 87 to 315 s each on 16 vCPUs (AMD EPYC, Intel Xeon)."]}